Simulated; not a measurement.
{"formula": "BaCoF5", "space_group": "C2/m", "property": "effective masses", "method": {"name": "r²SCAN+U without spin–orbit coupling or phonons, as the bare bands' conductivity masses, averaged over each edge's carriers at 300 K", "program": "The DFT code and BoltzTraP2 26.3.1"}, "notes": ["A carrier's mass is the harmonic mean over directions.", "The distance to the next band is the least at one k-point, among the states within 0.1 eV of the edge.", "The masses are averaged over magnetic domains.", "The moments are held in their order, which a real crystal may have lost at 300 K. Another order, even of nearly the same energy, can halve or double a heavy mass.", "Values are capped at 50 mₑ. A heavier mass is only rough, and the interpolation's noise can make it far too light.", "These masses can depend strongly on the U, and with the same U two codes differed by a quarter in one of our tests. Real carriers in such a crystal may hop as small polarons, which are left out.", "The remaining notes are on the crystal's structure and ground state.", "In our tests on five chlorides and bromides, the gap in r²SCAN with a U was up to 1.5 eV too narrow. We have tested no fluoride, whose gap may be several eV too narrow.", "r²SCAN+U can choose the wrong magnetic order, or give one to a crystal that really has none.", "With a U, an order of the d orbitals can distort a crystal far more than it really does."], "caution": "Some of these results are doubtful; see the notes after them.", "values": {"electron_mass_mₑ": "over 50", "electron_masses_by_direction_mₑ": {"at 13° from [10−1]": "over 50", "along b": "over 50", "at 9° from [101]": "over 50"}, "electron_density_of_states_mass_mₑ": 32, "effective_density_of_conduction_states_at_300_K_per_cm3": 4.6e+21, "distance_to_the_next_conduction_band_of_its_spin_eV": 0.15, "hole_mass_mₑ": 13, "hole_masses_by_direction_mₑ": {"at 25° from [101]": 5.5, "at 2° from [10−1]": 34, "along b": 39}, "hole_density_of_states_mass_mₑ": 19, "effective_density_of_valence_states_at_300_K_per_cm3": 2.1e+21, "distance_to_the_next_valence_band_of_its_spin_eV": 0.23}, "structure": {"cell": {"a": 8.624, "b": 4.048, "c": 5.867, "beta": 109.99}, "sites": [["Ba", "2a", 0, 0, 0], ["Co", "2d", 0, 0.5, 0.5], ["F", "2c", 0, 0, 0.5], ["F", "4i", 0.3388, 0, 0.1737], ["F", "4i", 0.3549, 0, 0.666]], "relaxed_in": "r²SCAN+U (U = 2.3 eV on Co)", "starting_structure": "a calculated one from the Alexandria database"}, "ground_state": {"method": "r²SCAN+U", "program": "dft", "energy_above_hull_meV_per_atom": 36, "magnetic_order": "antiferromagnetic"}, "notes_on_the_results": {"notes": ["Electrons: 120 mₑ at 13° from [10−1], 190 along b and 240 at 9° from [101], with a harmonic mean of 170. Their density-of-states mass, with all bands and valleys, is 32.4 mₑ. At the edge's own wavevector, the next band of its spin lies 0.15 eV higher. Among the states within 0.1 eV of the edge, that vertical distance is no smaller.", "The gap of these bands, 2.42 eV, is well under HSE06's, 4.06, but HSE06 can overstate the gaps of such compounds, so either may be the nearer.", "The magnetic cell is twice as large as the crystal's primitive cell. That folds the bands, so the next band can be the same one, brought from another wavevector.", "The remaining notes are on the crystal's structure and ground state.", "The crystal's relaxation began in space group C2/c with 14 atoms in the primitive cell, and ended within 0.03 Å of the higher symmetry of space group C2/m.", "The crystal lies 36 meV per atom above another structure of this formula, one built by analogy with a form of BaMnF₅, in space group P2_12_12_1."], "on_the_method": {"known_error": "We have no test on magnets or on bands as narrow as its electrons' and holes', whose masses depend strongly on the functional and the U, and whose real carriers often hop as small polarons."}}, "run_times": {"this_property": ["r²SCAN+U single point with band energies, 5 runs (14 atoms, 240 k-points, spin-polarised): from 17 s (bands at 1 k-point) to 48 s (bands at 320 k-points) on 16 vCPUs (AMD EPYC), summing to 2.9 min.", "BoltzTraP2, band interpolation and Boltzmann transport (14 atoms, 8 bands, 386 irreducible k-points): 7 s on 4 vCPUs (AMD EPYC).", "Together these used 47 vCPU-minutes."]}}